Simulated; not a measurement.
{"formula": "NaNd2IrO6", "space_group": "P2_1/c", "property": "phonon spectrum", "method": {"name": "harmonic phonons by finite displacements in r²SCAN", "program": "Our DFT code for the forces and phonopy 4.13 for the interpolation, with our own scripts for the force constants and sums", "known_error": "In our tests of r²SCAN on magnetic insulators, mostly with a U, the highest optical frequency at Γ, without any longitudinal shift, was typically 1% from the measured one and at worst 35% (17 crystals), and the entropy, which lacks the spins' part, up to 22% too low (4)."}, "notes": ["The force constants are from frozen waves at 8 distinct wavevectors, on a superlattice that is at least 10 Å across.", "Its magnetic state has less symmetry than its space group, as has any distortion that comes with it, which can split modes, and where it makes two kinds of one named point, the softer is listed.", "The LO–TO splitting is from Born charges and ε∞ found by perturbation theory in our DFT code with PBEsol+U, on the crystal as relaxed in PBEsol+U, with a U of 2.5 eV on Ir, so the longitudinal modes and the highest frequency are less sure than the rest.", "The sums over the modes are given whether or not the crystal survives to each temperature, and leave out anharmonicity, thermal expansion and the spins' part.", "The sums also lack the part of the 4f electrons that are held in the core.", "An instability between the calculated wavevectors could be missed, as could a weak one to a uniform strain.", "The Debye temperature is that of a Debye spectrum with the same mean frequency, and can lie far from the usual one, which rests on the sound waves.", "The dispersion's lines are in the reciprocal axes of the conventional cell, and run from Γ up to the wave that doubles the primitive cell. A point with * is interpolated, which is least sure for the lowest branches, and can make a real mode imaginary. At ζ = 0 the longitudinal modes have their shift for that direction.", "Wavevectors q are in the reciprocal axes of the conventional cell.", "Our tests of these vibrations against measurement had no crystal with a partly filled 4f shell in the core.", "The values leave out spin–orbit coupling.", "The remaining notes are on the crystal's structure and ground state.", "Nd is calculated as trivalent, with its 4f electrons held in the core, so their moment and levels are left out. Its PAW file is pslibrary's, regenerated with an added f projector that was set by agreement with VASP.", "r²SCAN can choose the wrong magnetic order, or give one to a crystal that really has none."], "caution": "The crystal's structure or ground state is in some doubt; see the notes after the results.", "values": {"has_imaginary_modes": false, "highest_frequency_cm-1": 685, "optical_frequencies_at_gamma_cm-1": [73, 94, 95, 98, 105, 124, 124, 126, 132, 136, 144, 144, 153, 156, 167, 212, 229, 231, 238, 241, 260, 266, 268, 275, 279, 279, 293, 293, 298, 318, 325, 337, 354, 355, 358, 364, 372, 387, 410, 421, 424, 437, 449, 462, 491, 532, 559, 561, 562, 568, 571, 574, 588, 613, 614, 647, 685], "frequencies_at_zone_boundary_cm-1": {"q = (0, 0, 1/2)": [50, 50, 60, 60, 86, 86, 104, 104, 112, 112, 133, 133, 144, 144, 156, 156, 171, 171, 211, 211, 230, 230, 243, 243, 266, 266, 272, 272, 297, 297, 312, 312, 330, 330, 334, 334, 359, 359, 370, 370, 416, 416, 421, 421, 443, 443, 480, 480, 546, 546, 565, 565, 572, 572, 590, 590, 622, 622, 673, 673], "q = (1/2, 1/2, 1/2)": [63, 63, 74, 74, 89, 89, 99, 99, 110, 110, 128, 128, 135, 135, 141, 141, 150, 150, 176, 176, 224, 224, 234, 234, 264, 264, 279, 279, 287, 287, 316, 316, 341, 341, 366, 366, 369, 369, 376, 376, 387, 387, 423, 423, 466, 466, 478, 478, 564, 564, 565, 565, 574, 574, 607, 607, 629, 629, 653, 653], "q = (1/2, 1/2, 0)": [65, 65, 72, 72, 88, 89, 90, 91, 109, 110, 119, 119, 141, 142, 146, 146, 158, 158, 174, 174, 223, 223, 235, 235, 262, 262, 268, 268, 298, 298, 326, 327, 330, 330, 354, 355, 371, 371, 383, 383, 390, 391, 417, 418, 462, 462, 481, 481, 543, 545, 574, 575, 594, 596, 608, 609, 618, 618, 649, 662], "q = (0, 1/2, 1/2)": [66, 66, 79, 79, 82, 82, 100, 100, 112, 112, 130, 130, 146, 146, 150, 150, 167, 167, 192, 192, 230, 230, 242, 242, 267, 267, 277, 277, 281, 281, 311, 311, 329, 329, 345, 345, 358, 358, 372, 372, 415, 415, 417, 417, 465, 465, 479, 479, 541, 541, 559, 559, 560, 560, 600, 600, 655, 655, 657, 657], "q = (0, 1/2, 0)": [67, 67, 77, 77, 100, 100, 105, 105, 114, 114, 117, 117, 129, 129, 151, 152, 161, 162, 198, 198, 228, 229, 250, 250, 264, 264, 273, 277, 286, 287, 297, 297, 337, 337, 350, 352, 356, 356, 365, 365, 415, 416, 421, 423, 458, 458, 480, 483, 547, 548, 554, 554, 578, 579, 597, 599, 640, 650, 655, 667], "q = (1/2, 0, 0)": [69, 71, 72, 84, 87, 88, 94, 96, 98, 110, 118, 125, 144, 147, 155, 162, 169, 169, 172, 172, 215, 230, 231, 248, 254, 262, 288, 291, 293, 294, 310, 313, 316, 321, 347, 357, 361, 364, 377, 382, 399, 402, 415, 432, 452, 468, 484, 484, 539, 545, 554, 561, 568, 573, 600, 605, 631, 654, 659, 668], "q = (1/2, 0, 1/2)": [70, 70, 75, 75, 81, 81, 98, 98, 108, 108, 131, 131, 135, 135, 155, 155, 163, 163, 178, 178, 232, 232, 237, 237, 255, 255, 277, 277, 298, 298, 314, 314, 325, 325, 348, 348, 368, 368, 382, 382, 397, 397, 422, 422, 451, 451, 483, 483, 549, 549, 563, 563, 581, 581, 600, 600, 630, 630, 665, 665]}, "dispersion_cm-1": {"(ζ, 0, 0)": {"ζ = 0": [0, 0, 0, 73, 94, 95, 97, 106, 124, 124, 126, 132, 137, 144, 144, 156, 167, 175, 212, 229, 231, 238, 243, 260, 266, 272, 275, 279, 279, 293, 293, 308, 325, 326, 337, 354, 356, 358, 364, 372, 387, 421, 424, 437, 449, 462, 464, 491, 532, 559, 562, 562, 569, 574, 588, 613, 614, 632, 647, 685], "ζ = 1/4*": [48, 50, 71, 79, 85, 92, 98, 101, 103, 119, 122, 136, 142, 145, 150, 155, 161, 166, 191, 200, 230, 236, 237, 246, 261, 261, 276, 278, 296, 307, 312, 315, 318, 320, 338, 355, 357, 367, 368, 379, 393, 405, 421, 438, 450, 465, 470, 488, 537, 556, 558, 562, 564, 589, 590, 597, 623, 637, 659, 676], "ζ = 1/2": [69, 71, 72, 84, 87, 88, 94, 96, 98, 110, 118, 125, 144, 147, 155, 162, 169, 169, 172, 172, 215, 230, 231, 248, 254, 262, 288, 291, 293, 294, 310, 313, 316, 321, 347, 357, 361, 364, 377, 382, 399, 402, 415, 432, 452, 468, 484, 484, 539, 545, 554, 561, 568, 573, 600, 605, 631, 654, 659, 668]}, "(0, ζ, 0)": {"ζ = 0": [0, 0, 0, 73, 94, 96, 97, 105, 124, 124, 126, 132, 136, 144, 148, 153, 156, 179, 212, 229, 238, 240, 241, 260, 267, 268, 275, 279, 279, 293, 293, 297, 318, 326, 342, 355, 358, 364, 372, 386, 387, 410, 421, 424, 439, 462, 469, 491, 532, 561, 562, 568, 571, 573, 588, 595, 614, 647, 655, 685], "ζ = 1/4*": [40, 42, 66, 76, 93, 96, 99, 108, 113, 117, 124, 129, 133, 144, 150, 152, 155, 168, 205, 214, 229, 237, 246, 252, 266, 268, 274, 278, 279, 293, 297, 298, 327, 333, 345, 354, 356, 362, 368, 369, 410, 411, 421, 423, 445, 463, 474, 488, 537, 546, 563, 567, 567, 590, 593, 597, 622, 646, 653, 680], "ζ = 1/2": [67, 67, 77, 77, 100, 100, 105, 105, 114, 114, 117, 117, 129, 129, 151, 152, 161, 162, 198, 198, 228, 229, 250, 250, 264, 264, 273, 277, 286, 287, 297, 297, 337, 337, 350, 352, 356, 356, 365, 365, 415, 416, 421, 423, 458, 458, 480, 483, 547, 548, 554, 554, 578, 579, 597, 599, 640, 650, 655, 667]}, "(0, 0, ζ)": {"ζ = 0": [0, 0, 0, 73, 94, 95, 97, 108, 124, 124, 126, 132, 140, 144, 146, 156, 167, 171, 212, 229, 231, 238, 242, 260, 266, 268, 275, 279, 279, 293, 296, 306, 323, 325, 337, 354, 356, 359, 372, 378, 387, 421, 424, 437, 437, 449, 462, 491, 532, 559, 562, 564, 569, 574, 588, 613, 614, 627, 647, 685], "ζ = 1/4*": [26, 31, 51, 68, 86, 93, 97, 109, 115, 120, 125, 142, 142, 144, 150, 155, 167, 172, 210, 223, 229, 234, 242, 248, 267, 270, 271, 274, 289, 298, 302, 311, 324, 325, 336, 346, 354, 363, 371, 371, 399, 420, 421, 434, 440, 443, 469, 488, 536, 555, 563, 566, 569, 574, 588, 600, 619, 625, 657, 682], "ζ = 1/2": [50, 50, 60, 60, 86, 86, 104, 104, 112, 112, 133, 133, 144, 144, 156, 156, 171, 171, 211, 211, 230, 230, 243, 243, 266, 266, 272, 272, 297, 297, 312, 312, 330, 330, 334, 334, 359, 359, 370, 370, 416, 416, 421, 421, 443, 443, 480, 480, 546, 546, 565, 565, 572, 572, 590, 590, 622, 622, 673, 673]}}, "density_of_states": {"bin_width_cm-1": 40, "percent_of_modes": [0, 6, 11, 10, 5, 6, 8, 7, 8, 7, 5, 5, 2, 4, 7, 4, 4, 0]}, "mean_frequency_cm-1": 319, "mean_frequency_by_element_cm-1": {"Na": 268, "Nd": 128, "Ir": 195, "O": 412}, "debye_temperature_of_the_mean_frequency_K": 612, "widest_gap_cm-1": 40, "branch_groups": [{"branches": 48, "range_cm-1": [0, 492], "kinetic_energy_percent": {"O": 51, "Nd": 25, "Na": 12, "Ir": 11}}, {"branches": 12, "range_cm-1": [532, 685], "kinetic_energy_percent": {"O": 94}}], "zero_point_energy_meV_per_atom": 59.3, "vibrational_free_energy_meV_per_atom": {"50 K": 59, "100 K": 57, "200 K": 46, "298 K": 27, "600 K": -68, "1000 K": -251}, "vibrational_entropy_J_per_K_mol_atoms": {"50 K": 1.8, "100 K": 6.1, "200 K": 14.8, "298 K": 22.1, "600 K": 37.4, "1000 K": 49.7}, "isochoric_heat_capacity_J_per_K_mol_atoms": {"50 K": 3.8, "100 K": 9.0, "200 K": 16.3, "298 K": 19.9, "600 K": 23.4, "1000 K": 24.4}, "isochoric_specific_heat_at_298_K_J_per_g_K": 0.333, "mean_on_site_force_constant_N_per_m": {"Na": 103, "Nd": 183, "Ir": 683, "O": 183}, "rms_displacement_along_one_axis_at_298_K_Å": {"Na": 0.086, "Nd": 0.077, "Ir": 0.059, "O": 0.088}, "rms_displacement_along_one_axis_at_0_K_Å": {"Na": 0.055, "Nd": 0.034, "Ir": 0.026, "O": 0.057}, "rms_displacement_by_axis_at_298_K_Å": {"Na": {"a": 0.091, "b": 0.085, "c": 0.082}, "Nd": {"a": 0.083, "b": 0.071, "c": 0.079}, "Ir": {"a": 0.061, "b": 0.059, "c": 0.06}, "O": {"a": 0.09, "b": 0.083, "c": 0.09}}}, "structure": {"cell": {"a": 5.498, "b": 5.908, "c": 9.518, "beta": 123.13}, "sites": [["Na", "2a", 0, 0, 0], ["Nd", "4e", 0.2245, 0.0736, 0.7441], ["Ir", "2d", 0.5, 0, 0.5], ["O", "4e", 0.1493, 0.1753, 0.4468], ["O", "4e", 0.279, 0.722, 0.438], ["O", "4e", 0.3776, 0.0452, 0.2629]], "relaxed_in": "r²SCAN", "starting_structure": "a measured one from the Crystallography Open Database"}, "ground_state": {"method": "r²SCAN", "program": "our DFT code", "energy_above_hull_meV_per_atom": 0, "magnetic_order_without_4f_moments": "antiferromagnetic"}, "notes_on_the_results": {"notes": ["The optical frequencies at Γ are without the shift of the longitudinal modes, which takes none above the highest.", "The zone's boundary is listed only where a wave doubles the cell. The softest mode there has 51% of its kinetic energy on Nd, 31% on Ir and 16% on O, and moves the atoms mostly along a.", "The forces are those of its calculated antiferromagnetic order at 0 K.", "The remaining notes are on the crystal's structure and ground state.", "Without a U, the gap in r²SCAN of a compound with moments on an open d shell can be several times too narrow.", "The ground state leaves out spin–orbit coupling, which is strong on Ir, and can change or remove the moments, and with them the order and any gap.", "By the formula's charges, its Ir has four 5d electrons, and in an octahedron spin–orbit coupling usually leaves such an ion with no moment (J = 0). So the real crystal may well have no moments on Ir, and no order of them. In our tests K₂OsBr₆ and Ba₂YIrO₆ kept their moments even with the coupling, though both are really non-magnetic (Warzanowski et al., doi:10.1103/PhysRevB.108.125120, 2023; and Hammerath et al., arXiv:1707.06027, 2017)."]}, "run_times": {"this_property": ["Our DFT code, r²SCAN single point, 274 runs (spin-polarised): from 1.9 min (40 atoms, 128 k-points) to 9.4 min (80 atoms, 64 k-points) on 16 vCPUs (AMD EPYC), summing to 23 h.", "Our DFT code, PBEsol+U single point, 4 runs (40 atoms, spin-polarised): from 23 s (24 k-points) to 66 s (84 k-points) on 16 vCPUs (AMD EPYC), summing to 3.0 min.", "Our DFT code, PBEsol+U search for the lowest filling of the orbitals (40 atoms, 6 k-points, spin-polarised, light settings): 2.2 min on 4 vCPUs (AMD EPYC).", "Our DFT code, PBEsol+U relaxation (40 atoms, 36 k-points, spin-polarised, 5 steps): 2.5 min on 16 vCPUs (AMD EPYC).", "Our DFT code, PBEsol+U single point with band energies, 3 runs (40 atoms, 84 k-points, spin-polarised): from 1.8 min (bands at 9 k-points) to 6.6 min (bands at 109 k-points) on 16 vCPUs (AMD EPYC), summing to 10 min.", "Our DFT code, PBEsol+U DFPT permittivity and Born charges with their ground state (40 atoms, 84 k-points, 128-point k-mesh for the field's response in a reduced basis, spin-polarised): 22 min on 32 vCPUs (Intel Xeon).", "phonopy, phonon spectrum and thermal properties from given force constants (20 atoms): 8 s on 4 vCPUs (AMD EPYC).", "phonopy, phonon density of states from given force constants (20 atoms): 4 s on 4 vCPUs (AMD EPYC).", "phonopy, phonon dispersion from given force constants (20 atoms): 2 s on 4 vCPUs (AMD EPYC).", "Together these used 387 vCPU-hours."]}}